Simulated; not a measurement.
{"material": "amorphous SiO₂/largely crystalline HfO₂ with an oxide layer of 75% Ba and 25% Tb", "family": "dipole layers between amorphous silica and largely crystalline hafnia", "design": {"dopant": "Tb", "codopant": "Ba", "share": 75}, "added_cations_1e14_per_cm2": {"Ba": 5.44, "Tb": 1.81}, "method": "Learned potentials made this structure. NEP89 quenched the two films, and PET-MAD relaxed them, and then, with every mass set to 25 u, melted the middle of the stack at 5000 K, held it at 3200 K for 4.5 ps, cooled it to 1400 K in 9 ps and then to 100 K, and relaxed it. r²SCAN in our DFT code at 500 eV (PAW, Γ point, dipole correction) then relaxed it for up to 12 steps, towards 0.12 eV/Å. Atoms tagged 0 stayed where the potentials put them, and those tagged 2 moved as one body. The undoped stacks' and crystalline oxides' values were calculated beforehand in our DFT code, with the same PAW files. A threshold shift is the vacuum step of a blank, which is the same stack with a layer of HfO₂, less this stack's. The learned potential is poor for open 4f shells, so it melted Y in place of Tb, and only the DFT relaxation tells the two apart. There Tb is trivalent, with its 4f electrons held in the core, so their levels are left out of the gap.", "check_against_measurements": "This method missed its check: for six elements, differences between mean shifts were 0.32 V off, where 0.25 was allowed and predicting no change gives 0.44. That supports a large change's direction, and not its size. The other quantities are unchecked. No measured shift was compared for Ba. No measured shift was compared for Tb.", "limits": "There is no silicon channel, gate metal or fixed charge, and the layer was put at the interface by hand. The potentials have no explicit long-range electrostatics. PET-MAD's energies favour large dipoles more than r²SCAN's do, so it probably exaggerates differences between layers. The slab's free faces can set its gap. The melt's height is fixed by an assumed volume for each oxide, which the added thickness mostly repeats.", "note": "This is one small glass. Its step scatters from glass to glass by 0.6 to 1.2 V, depending on the layer, so only the mean of many is a prediction. A state's shares are as our DFT code divides it among the atoms, and another division would give other shares.", "caution": "Some of these results are doubtful; see the notes after them.", "zero_of_the_shifts": "The blank only adds HfO₂ to HfO₂, which should shift nothing, yet its vacuum step lies 0.26 ± 0.05 V from that of the stack with no layer, for an unknown cause. So the zero of these shifts is unsure by about that much, and those from the blank were mostly more negative than the measured ones.", "threshold_shift_of_all_cells_V": {"mean": -1.059, "standard_error": 0.084, "cells": 127, "mean_from_the_stack_with_no_layer": -0.798}, "r2SCAN": {"vacuum_step_hafnia_less_silica_eV": 0.943, "slab_gap_eV": 1.931, "highest_filled_state_shares": {"Si": 0.0, "O": 0.95, "Hf": 0.03, "Ba": 0.0, "Tb": 0.02}, "lowest_empty_state_shares": {"Si": 0.43, "O": 0.57, "Hf": 0.0, "Ba": 0.0, "Tb": 0.0}, "threshold_shift_V": -2.738, "largest_force_left_eV_per_angstrom": 0.918, "dopants": {"Ba": {"effective_coordination_number": 5.4, "oxygen_bond_angstrom": 2.705, "share_of_its_oxygens_on_Si": 0.41, "share_of_its_oxygens_on_Hf": 0.59}, "Tb": {"effective_coordination_number": 5.22, "oxygen_bond_angstrom": 2.232, "share_of_its_oxygens_on_Si": 0.27, "share_of_its_oxygens_on_Hf": 0.73}}, "Si_O_Si_bridges": 44, "oxygens_on_one_Si": 7, "O_O_bonds": 0}, "structure_from_the_learned_potentials": {"cell_angstrom": [10.5, 10.5, 30.0], "elements": "Si O O Si O O Si O O O O O O O O O O O Si Si O Si O O O O Si Si O O Si O O Si Si O Si O Si Si O O O O Si Si O O O O O O O Si Si O O O Si Si Si O O Si O O O Si O O O Si O O O O Hf O O O O Hf O O O O Hf O O O O O O Hf O Hf O O Hf O O O O Hf Hf Hf Hf Hf O Hf Hf Hf Hf O Hf Hf Hf O Hf O O O O Hf O Hf O O O O O O O O O O Hf O O Hf O Hf O O O O Ba O Ba Tb O O Ba O Ba O Ba Tb O O Ba", "tags": "00100110100011011001000010011011101100100111100001101101110010010111010111121121111211222212122221221222112121112122112211122111221212221122211211111111111111111", "positions_angstrom": [[9.808, 4.388, 6.276], [6.827, 3.411, 8.07], [9.82, 6.634, 12.248], [0.954, 9.727, 6.723], [6.502, 7.398, 5.727], [4.781, 6.072, 9.948], [3.568, 4.941, 9.718], [2.878, 5.903, 8.632], [8.58, 7.693, 10.081], [0.759, 0.532, 5.738], [5.803, 4.938, 6.279], [9.678, 7.114, 7.731], [6.198, 5.776, 12.826], [6.124, 0.452, 13.677], [9.866, 4.404, 7.891], [3.228, 8.346, 9.657], [2.181, 2.084, 11.743], [4.779, 7.23, 7.564], [6.358, 0.833, 6.711], [8.803, 1.366, 10.999], [8.28, 4.0, 5.882], [10.03, 7.358, 6.168], [0.396, 3.266, 5.783], [7.738, 0.859, 7.61], [6.422, 4.062, 10.652], [0.888, 8.255, 6.042], [6.811, 3.658, 6.473], [9.678, 8.024, 11.335], [2.599, 10.056, 11.484], [4.859, 0.7, 7.428], [9.916, 3.78, 9.36], [2.806, 7.517, 12.114], [7.205, 1.224, 11.328], [3.263, 0.778, 7.862], [5.85, 3.802, 9.24], [4.664, 1.314, 11.609], [3.914, 7.117, 8.908], [10.159, 9.804, 7.745], [6.067, 1.464, 12.474], [6.037, 6.415, 6.923], [4.265, 3.652, 8.889], [0.527, 4.2, 12.262], [6.206, 3.043, 12.988], [0.938, 3.326, 9.754], [2.752, 7.865, 13.782], [0.844, 1.93, 6.588], [7.196, 6.24, 8.081], [6.655, 10.052, 5.73], [10.175, 5.834, 5.601], [2.85, 4.479, 11.051], [9.603, 5.115, 10.238], [2.39, 1.992, 7.151], [0.672, 8.354, 10.702], [3.191, 0.987, 11.064], [7.415, 8.677, 6.125], [9.099, 9.072, 12.378], [8.892, 2.705, 9.991], [3.206, 1.034, 9.449], [9.21, 0.554, 8.257], [8.287, 7.394, 8.5], [1.567, 3.475, 11.231], [6.299, 2.237, 5.867], [8.869, 8.301, 5.48], [2.254, 8.541, 11.014], [10.222, 1.77, 7.788], [8.391, 4.363, 12.491], [9.736, 1.368, 12.271], [6.744, 4.423, 12.282], [7.6, 8.695, 7.767], [9.112, 0.247, 9.833], [2.43, 9.941, 7.391], [9.692, 5.094, 11.844], [8.97, 7.255, 18.528], [4.386, 2.968, 18.736], [6.57, 7.735, 20.092], [6.274, 8.963, 24.508], [6.112, 4.147, 18.775], [4.154, 8.344, 19.62], [2.776, 8.966, 24.51], [9.714, 7.789, 20.888], [0.898, 0.229, 18.741], [2.689, 9.52, 18.897], [4.618, 5.568, 18.798], [4.521, 6.56, 22.506], [9.655, 2.54, 19.967], [1.294, 8.076, 19.203], [4.519, 2.562, 24.082], [9.772, 6.524, 24.467], [1.022, 9.285, 22.697], [2.772, 3.711, 24.52], [8.096, 4.724, 18.899], [6.27, 1.27, 24.453], [10.037, 4.737, 16.417], [2.773, 10.4, 22.977], [1.015, 1.314, 22.497], [6.274, 10.401, 22.98], [4.518, 1.31, 22.497], [4.246, 8.403, 14.156], [9.774, 10.404, 22.983], [9.774, 8.968, 24.515], [9.801, 5.25, 20.912], [4.524, 9.283, 22.691], [8.023, 1.314, 22.501], [4.524, 7.816, 24.087], [0.982, 1.615, 20.307], [8.028, 1.319, 20.384], [1.02, 2.562, 24.087], [0.276, 1.08, 16.915], [6.267, 3.711, 24.51], [0.824, 6.56, 20.451], [8.217, 6.435, 20.203], [9.913, 3.991, 18.28], [8.025, 7.817, 24.088], [0.906, 5.302, 18.86], [6.271, 5.151, 22.986], [2.771, 5.152, 22.993], [4.751, 6.656, 20.448], [7.864, 10.411, 18.94], [1.023, 7.818, 24.092], [9.771, 1.272, 24.458], [6.296, 5.3, 20.817], [9.252, 2.266, 17.211], [1.233, 2.759, 18.28], [9.773, 5.154, 22.994], [8.026, 6.562, 22.505], [6.044, 9.38, 19.017], [2.624, 9.243, 16.993], [4.464, 0.284, 18.727], [8.023, 4.036, 22.7], [8.027, 9.285, 22.695], [2.802, 5.68, 20.738], [2.773, 6.523, 24.463], [6.143, 0.154, 20.88], [2.768, 1.269, 24.448], [1.022, 4.038, 22.705], [6.276, 6.521, 24.458], [4.454, 1.596, 20.285], [1.551, 8.955, 13.918], [4.518, 4.034, 22.695], [8.021, 2.565, 24.087], [9.77, 3.713, 24.519], [2.751, 4.241, 18.819], [2.712, 0.2, 20.76], [1.019, 6.565, 22.509], [9.997, 9.978, 16.067], [6.459, 2.532, 20.034], [1.662, 4.045, 15.028], [2.645, 2.758, 20.521], [6.348, 8.386, 12.702], [9.711, 9.156, 19.251], [2.849, 4.829, 16.972], [2.411, 6.544, 14.634], [4.493, 10.486, 15.856], [9.803, 0.182, 20.912], [7.973, 3.457, 15.382], [5.839, 8.819, 17.183], [4.693, 6.508, 16.298], [0.005, 10.396, 13.898], [1.007, 1.525, 15.138], [6.248, 4.281, 16.832], [0.616, 7.293, 16.582]]}, "structure_after_r2SCAN": {"cell_angstrom": [10.5, 10.5, 30.0], "elements": "Si O O Si O O Si O O O O O O O O O O O Si Si O Si O O O O Si Si O O Si O O Si Si O Si O Si Si O O O O Si Si O O O O O O O Si Si O O O Si Si Si O O Si O O O Si O O O Si O O O O Hf O O O O Hf O O O O Hf O O O O O O Hf O Hf O O Hf O O O O Hf Hf Hf Hf Hf O Hf Hf Hf Hf O Hf Hf Hf O Hf O O O O Hf O Hf O O O O O O O O O O Hf O O Hf O Hf O O O O Ba O Ba Tb O O Ba O Ba O Ba Tb O O Ba", "tags": "00100110100011011001000010011011101100100111100001101101110010010111010111121121111211222212122221221222112121112122112211122111221212221122211211111111111111111", "positions_angstrom": [[9.808, 4.388, 6.276], [6.827, 3.411, 8.07], [9.703, 6.524, 12.26], [0.954, 9.727, 6.723], [6.502, 7.398, 5.727], [4.773, 6.074, 9.942], [3.564, 4.944, 9.724], [2.878, 5.903, 8.632], [8.554, 7.613, 10.06], [0.759, 0.532, 5.738], [5.803, 4.938, 6.279], [9.678, 7.114, 7.731], [6.146, 5.673, 12.935], [6.263, 0.434, 13.667], [9.866, 4.404, 7.891], [3.174, 8.375, 9.54], [2.14, 2.043, 11.702], [4.779, 7.23, 7.564], [6.358, 0.833, 6.711], [8.706, 1.336, 10.956], [8.28, 4.0, 5.882], [10.03, 7.358, 6.168], [0.396, 3.266, 5.783], [7.738, 0.859, 7.61], [6.399, 4.091, 10.658], [0.888, 8.255, 6.042], [6.811, 3.658, 6.473], [9.63, 7.885, 11.301], [2.326, 9.994, 11.391], [4.859, 0.7, 7.428], [9.866, 3.742, 9.342], [2.909, 7.326, 11.823], [7.092, 1.224, 11.2], [3.263, 0.778, 7.862], [5.852, 3.773, 9.253], [4.546, 1.034, 11.715], [3.914, 7.117, 8.908], [10.159, 9.804, 7.745], [6.007, 1.343, 12.41], [6.037, 6.415, 6.923], [4.265, 3.652, 8.889], [0.455, 4.118, 12.183], [6.007, 2.948, 12.87], [0.894, 3.288, 9.703], [2.874, 7.516, 13.508], [0.844, 1.93, 6.588], [7.196, 6.24, 8.081], [6.655, 10.052, 5.73], [10.175, 5.834, 5.601], [2.821, 4.425, 11.02], [9.507, 5.044, 10.238], [2.39, 1.992, 7.151], [0.626, 8.137, 10.63], [3.097, 0.874, 11.057], [7.415, 8.677, 6.125], [9.118, 8.996, 12.296], [8.828, 2.651, 9.913], [3.218, 1.009, 9.451], [9.21, 0.554, 8.257], [8.287, 7.394, 8.5], [1.532, 3.436, 11.167], [6.299, 2.237, 5.867], [8.869, 8.301, 5.48], [2.204, 8.421, 10.912], [10.222, 1.77, 7.788], [8.304, 4.226, 12.487], [9.606, 1.372, 12.25], [6.653, 4.357, 12.33], [7.6, 8.695, 7.767], [9.096, 0.213, 9.819], [2.43, 9.941, 7.391], [9.583, 4.986, 11.846], [8.892, 6.724, 17.953], [4.342, 2.41, 18.234], [6.537, 7.22, 19.498], [6.232, 8.4, 23.985], [6.099, 3.564, 18.265], [4.15, 7.717, 18.838], [2.733, 8.402, 23.987], [9.66, 7.223, 20.348], [0.814, -0.296, 18.38], [2.637, 9.004, 18.471], [4.652, 5.001, 18.293], [4.478, 5.997, 21.982], [9.631, 2.012, 19.506], [1.279, 7.531, 18.707], [4.476, 1.999, 23.559], [9.73, 5.961, 23.944], [0.98, 8.721, 22.174], [2.73, 3.147, 23.996], [8.069, 4.161, 18.366], [6.227, 0.706, 23.93], [10.036, 4.169, 15.941], [2.73, 9.836, 22.453], [0.972, 0.751, 21.974], [6.232, 9.837, 22.457], [4.476, 0.746, 21.973], [4.29, 8.141, 13.969], [9.731, 9.841, 22.46], [9.732, 8.404, 23.991], [9.763, 4.696, 20.368], [4.481, 8.719, 22.168], [7.98, 0.75, 21.977], [4.482, 7.253, 23.563], [0.936, 1.109, 19.877], [8.004, 0.772, 19.884], [0.977, 1.999, 23.564], [0.474, 0.521, 16.524], [6.225, 3.148, 23.986], [0.784, 6.007, 19.948], [8.174, 5.881, 19.657], [9.909, 3.443, 17.804], [7.983, 7.253, 23.564], [0.89, 4.769, 18.351], [6.228, 4.587, 22.463], [2.729, 4.588, 22.469], [4.756, 6.139, 19.913], [7.833, 9.899, 18.407], [0.981, 7.255, 23.569], [9.728, 0.708, 23.934], [6.279, 4.783, 20.291], [9.402, 1.662, 16.803], [1.282, 2.228, 17.815], [9.73, 4.591, 22.47], [7.983, 5.999, 21.982], [6.023, 8.877, 18.417], [2.286, 9.106, 16.547], [4.421, -0.259, 18.206], [7.981, 3.473, 22.176], [7.984, 8.722, 22.171], [2.788, 5.143, 20.19], [2.73, 5.96, 23.94], [6.096, -0.42, 20.325], [2.726, 0.706, 23.924], [0.979, 3.474, 22.182], [6.233, 5.957, 23.934], [4.44, 1.048, 19.795], [1.598, 8.517, 13.63], [4.475, 3.47, 22.171], [7.978, 2.001, 23.564], [9.727, 3.15, 23.996], [2.758, 3.734, 18.374], [2.697, -0.365, 20.254], [0.976, 6.002, 21.986], [9.916, 9.689, 15.453], [6.415, 1.98, 19.551], [1.696, 3.55, 14.673], [2.639, 2.218, 20.066], [6.933, 8.355, 14.016], [9.664, 8.614, 18.747], [2.838, 4.435, 16.542], [2.577, 6.109, 14.232], [4.086, 10.349, 15.439], [9.731, -0.366, 20.413], [8.037, 2.622, 14.965], [6.005, 8.53, 16.473], [4.809, 5.89, 15.765], [0.214, 10.136, 13.498], [1.397, 1.024, 14.845], [6.221, 3.569, 16.325], [0.689, 6.67, 16.171]]}, "notes_on_the_results": {"known_limit": "Where our DFT code holds a lanthanide's 4f shell in the core, it uses pslibrary's PAW files with an added f projector. That projector was set by agreement with VASP, so a repeat in VASP isn't wholly independent. "}, "run_times": ["melt and quench of 2 cells with the learned potential PET-MAD, 64 runs (161 atoms): 2,252 to 5,806 s each on 4 vCPUs (AMD EPYC, Intel Xeon).", "r²SCAN relaxation in our DFT code, 127 runs (161 atoms): 147 to 1,047 s each on 16 vCPUs (AMD EPYC, Intel Xeon).", "HSE06 single point in our DFT code, 4 runs (161 atoms): 501 to 868 s each on 16 vCPUs (AMD EPYC, Intel Xeon)."]}